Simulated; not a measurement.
{"formula": "Ba3SnS5", "space_group": "I4/mcm", "property": "lattice thermal conductivity", "of": {"temperature_K": 300}, "method": {"name": "harmonic phonons by finite displacements in r²SCAN+rVV10", "program": "Our DFT code for the forces and phonopy 4.13 for the interpolation, with our own scripts for the force constants and sums", "known_error": "In our tests of r²SCAN, 11 of 136 crystals with a measured structure had an imaginary mode, and in 7 crystals whose lowest mode was at 20i to 73i cm⁻¹, VASP's lay within 9 cm⁻¹ of it."}, "notes": ["Wavevectors q are in the reciprocal axes of the conventional cell.", "The values leave out spin–orbit coupling.", "The remaining notes are on the crystal's structure and ground state.", "The gap in r²SCAN+rVV10 is typically 20 to 30% too narrow, by our tests."], "caution": "Some of these results are doubtful; see the notes after them.", "structure": {"cell": {"a": 8.392, "c": 14.447}, "sites": [["Ba", "4a", 0, 0, 0.25], ["Ba", "8h", 0.1612, 0.6612, 0], ["Sn", "4b", 0, 0.5, 0.25], ["S", "4c", 0, 0, 0], ["S", "16l", 0.1548, 0.6548, 0.3527]], "relaxed_in": "r²SCAN+rVV10", "starting_structure": "a calculated one from the Materials Project"}, "values": {"conductivity_W_per_m_K": null}, "ground_state": {"method": "r²SCAN+rVV10", "program": "our DFT code", "energy_above_hull_meV_per_atom": 22, "magnetic_order": "none"}, "notes_on_the_results": {"notes": ["No conductivity was calculated, since the Boltzmann equation needs every phonon to be real.", "There are imaginary modes at 3 of the 4 wavevectors that were calculated. The lowest calculated mode is 55i cm⁻¹ at the zone-boundary point q = (0, 0, 1). It has 68% of its kinetic energy on S and 32% on Ba. S moves furthest. So the crystal would distort at 0 K, unless zero-point motion prevents it. Heat can make such a structure stable, which harmonic phonons can't show."]}, "run_times": {"this_property": ["Our DFT code, r²SCAN+rVV10 single point (18 atoms, 4×4×4 k-mesh): 17 s on 4 vCPUs (AMD EPYC).", "Our DFT code, r²SCAN+rVV10 single point, 41 runs: from 15 s (18 atoms, 4×4×4 k-mesh) to 40 s (36 atoms, 32 k-points) on 16 vCPUs, summing to 19 min.", "Our DFT code, r²SCAN DFPT permittivity and Born charges with their ground state (18 atoms, 32 k-points, further k-points of its own for the field's response): 29 s on 16 vCPUs (AMD EPYC).", "phonopy, phonon spectrum and thermal properties from given force constants (18 atoms): 4 s on 4 vCPUs (AMD EPYC).", "phonopy, phonon density of states from given force constants (18 atoms): 3 s on 4 vCPUs (AMD EPYC).", "Together these used 5.2 vCPU-hours."]}}